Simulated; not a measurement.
{"formula": "NiIn2S4", "space_group": "Imma", "property": "surface energy and band edges", "of": {"face": "(0 1 1)", "termination": "half a plane of In, with In at 0.71 Å and 4 S at 1.69 Å beneath it as cut"}, "method": {"name": "r²SCAN on a slab, with HSE06 for the band edges that are marked so", "program": "dft"}, "notes": ["The cut leaves half of one plane on each side, and a face that ends in a whole plane can have very different values.", "The cut breaks 10.4 In–S (2.49 to 2.60 Å) bonds per nm², for the two new faces together.", "The slab is bare and stoichiometric. A learned potential (PET-OMat) chose its cut and starting positions, from which r²SCAN relaxed it, with its middle held.", "The remaining notes are on the crystal's structure and ground state.", "r²SCAN can choose the wrong magnetic order, or give one to a crystal that really has none."], "caution": "Some of these results are doubtful; see the notes after them.", "structure": {"cell": {"a": 7.426, "b": 7.523, "c": 10.489}, "sites": [["Ni", "4c", 0.25, 0.25, 0.25], ["In", "4a", 0, 0, 0], ["In", "4e", 0, 0.25, 0.6332], ["S", "8h", 0, 0.0349, 0.2458], ["S", "8i", 0.2407, 0.25, 0.018]], "relaxed_in": "r²SCAN", "starting_structure": "a calculated one from the Materials Project", "slab": {"atoms": 84, "thickness_A": 18.3, "surface_cell": {"a": 7.43, "b": 12.91, "gamma": 90.0}}}, "values": {"surface_energy_J_per_m2": null, "ionisation_energy_eV": null, "electron_affinity_eV": null}, "ground_state": {"method": "r²SCAN", "program": "dft", "energy_above_hull_meV_per_atom": 0, "magnetic_order": "antiferromagnetic"}, "notes_on_the_results": {"notes": ["The slab, or the cell that it's set against, may not have kept the crystal's state of spins and orbitals, since the slab has under a quarter of that cell's gap. So its figures are unreliable, and none is given as a value.", "The remaining notes are on the crystal's structure and ground state.", "Without a U, the gap in r²SCAN of a compound with moments on an open d shell can be several times too narrow."], "on_the_method": {"known_error": "None applies, since it gives no value."}}, "run_times": {"this_property": ["The learned potential PET-OMat, first guess at the structure, which DFT may not use (28 atoms): 13 s on 4 vCPUs (AMD EPYC).", "The learned potential PET-OMat, screening and relaxations of candidate slabs, 4 runs: from 80 s (at most 96 atoms, 1 face) to 8.0 min (at most 200 atoms, 5 faces) on 16 vCPUs (AMD EPYC), summing to 14 min.", "r²SCAN relaxation in a fixed cell, 11 runs (spin-polarised, cell with vacuum): from 54 s (56 atoms, 6 k-points, 5 steps) to 22 min (112 atoms, 15 k-points, 7 steps) on 16 vCPUs (Intel Xeon), summing to 69 min.", "r²SCAN single point, 22 runs (spin-polarised): from 11 s (28 atoms, 3×3×3 k-mesh) to 12 min (112 atoms, 6 k-points, cell with vacuum) on 16 vCPUs, summing to 60 min.", "r²SCAN single point, 2 runs (112 atoms, 32 k-points, spin-polarised, cell with vacuum): 9.9 to 10 min each on 32 vCPUs.", "r²SCAN single point with band energies, 3 runs (84 atoms, spin-polarised, cell with vacuum): from 6.9 min (9 k-points, bands at 12 k-points) to 13 min (40 k-points, bands at 17 k-points) on 16 vCPUs (Intel Xeon), summing to 31 min.", "r²SCAN single point with band energies (28 atoms, 18 k-points, bands at 1 k-point, spin-polarised): 16 s on 4 vCPUs (AMD EPYC).", "HSE06 single point with band energies (28 atoms, 18 k-points, bands at 4 k-points, spin-polarised): 60 s on 32 vCPUs (Intel Xeon).", "HSE06 single point, 4 runs (56 atoms, spin-polarised, cell with vacuum): from 9.9 min (4 k-points) to 32 min (6 k-points) on 16 vCPUs (Intel Xeon), summing to 81 min.", "Together these used 79 vCPU-hours.", "These runs were for 5 cuts of its faces together."]}}